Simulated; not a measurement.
{"conductor": "Al3Hf (D022)", "space_group": "I4/mmm (139)", "shape": "a free-standing (112) film", "atoms_in_the_bare_cut's_repeat": "Al3Hf", "nominal_thickness_nm_at_r²SCAN's_lattice": 0.23, "series": ["The (112) films of Al3Hf (D022)"], "about": "The ballistic conductance counts the channels that are open along the current, with the atoms at rest. It's the most that this perfect periodic structure could pass, with ideal contacts, and isn't a resistivity: a real line conducts far less once it's longer than a mean free path, and roughness can scatter its surface's states most.", "method": "Plane-wave PAW DFT in VASP, in r²SCAN, PBEsol, RPBE and PBEsol+SOC, at 450 eV, with the datasets Al and Hf_pv, about 15 Å of vacuum and no dipole correction. The structure is r²SCAN's, and in PBEsol and RPBE it's scaled evenly to that method's own bulk volume, without being relaxed again. PBEsol+SOC adds spin–orbit coupling to PBEsol's converged potential from a run with no spin, without further self-consistency. The self-consistent run, which gives the work function, has a Gaussian smearing of 0.06 eV, and k-points that span 60 Å or more. In its fixed potential we took the bands and their slopes at 673 k-points in r²SCAN, on a mesh that is 3 times as fine near the Fermi level. Our own script then continued each level linearly across its cell of that mesh, found the chemical potential at 300 K, and averaged the number of open channels over the electrons' energies. The bulk's values are calculated likewise, along the same direction. The nominal thickness is that of a layer that holds the conductor's atoms at the bulk's mean volume for an atom. The excess energy is at 0 K, over as much of the bulk crystal as its atoms make. 1 fΩ m² is 10⁻¹⁵ Ω m², and one quantum is 77.5 µS.", "structure_found_by": "It's a flat cut through the crystal. It keeps r²SCAN's bulk lattice along its plane, in the shortest repeat. PBEsol relaxed all its atoms, both as cut and from a shaken start with no symmetry. The shaken one ended 0.056 eV lower, and r²SCAN then relaxed that. Longer repeats and other packings weren't searched, so it needn't be the lowest form, and a real film might reconstruct or break up. r²SCAN's relaxation has 0.1 eV of smearing, and k-points that span 40 Å or more. With those it also tried a start with parallel moments. The cell is 0.004 eV lower with moments, so it was relaxed again with them, and the other methods start from those. Each method's final run also started from larger moments, whose state is taken, with no further relaxation, if it's over 3 meV lower. Another magnetic order may be lower still.", "tests": "Our sums gave free electrons' exact conductance within 1% in one, two and three dimensions, but they can miscount at a node or a small gap, usually upwards, unless the mesh there is very fine. Several metals' bulk conductances are within about 1% of those that a second code, our DFT code, gave by another method, and CoSi's and CuAl2's within 3%. A finer mesh moved most tested bulks' by at most about 1%. In seven films, of Cu, Ru, Mo, NiAl, MoP, CoSi and NbAs, a cutoff of 600 eV, 5 Å more vacuum, denser k-points or a finer mesh for the bands moved r²SCAN's conductance by at most 1.1%, its excess energy by 0.4% and its work function by 0.03 eV (0.7%). ", "lab_check": "The conductance hasn't been checked against measurements. The work functions missed our check, on 24 clean faces of ten elements, in films of 1.5 nm or more, against Derry, Kern and Worth's recommended values (as arXiv:1902.07811 quotes them). On average r²SCAN's were 0.28 eV (5.9%) off, PBEsol's 0.20 eV (4.2%) and RPBE's 0.41 eV (8.7%), mostly too low, where our mark was 5%. Their changes between faces were 38 to 43% off, against a mark of 35%, though about 89% had the right sign.", "doubts": ["Some of these results are doubtful; see the notes after them."], "results": {"r²SCAN": {"ballistic_conductance_along": {"[11-1]": {"in_quanta_of_2e2_over_h_per_nm_of_width": 2.78, "per_area_of_the_cross_section_per_fOhm_m2": 0.918, "the_bulk's_per_fOhm_m2": 0.485, "over_the_bulk's": 1.89, "quanta_with_the_chemical_potential_shifted_by_eV": {"-0.2": 2.89, "-0.1": 2.63, "+0.1": 2.75, "+0.2": 2.62}, "percent_in_the_up_spin": 48, "conductivity_over_the_bulk's_if_all_states_had_one_lifetime": 1.55}, "[1-10]": {"in_quanta_of_2e2_over_h_per_nm_of_width": 1.66, "per_area_of_the_cross_section_per_fOhm_m2": 0.546, "the_bulk's_per_fOhm_m2": 0.465, "over_the_bulk's": 1.17, "quanta_with_the_chemical_potential_shifted_by_eV": {"-0.2": 2.13, "-0.1": 1.84, "+0.1": 1.23, "+0.2": 1.66}, "percent_in_the_up_spin": 63, "conductivity_over_the_bulk's_if_all_states_had_one_lifetime": 0.518}}, "density_of_states_at_the_chemical_potential_per_eV_and_atom_of_the_conductor": 0.814, "the_bulk's_density_of_states": 0.289, "work_function_eV": 4.18, "excess_energy_eV_per_atom": 1.546, "excess_energy_per_nominal_surface_J_m2": 1.71, "moments_in_the_atoms'_spheres_muB": {"least": 0.02, "most": 0.22, "sum": 0.28}}, "PBEsol": {"lengths_scaled_by": 0.999, "ballistic_conductance_along": {"[11-1]": {"in_quanta_of_2e2_over_h_per_nm_of_width": 3.33, "per_area_of_the_cross_section_per_fOhm_m2": 1.1, "the_bulk's_per_fOhm_m2": 0.485, "over_the_bulk's": 2.27, "quanta_with_the_chemical_potential_shifted_by_eV": {"-0.2": 3.0, "-0.1": 3.2, "+0.1": 3.48, "+0.2": 2.14}, "conductivity_over_the_bulk's_if_all_states_had_one_lifetime": 1.84}, "[1-10]": {"in_quanta_of_2e2_over_h_per_nm_of_width": 1.33, "per_area_of_the_cross_section_per_fOhm_m2": 0.439, "the_bulk's_per_fOhm_m2": 0.462, "over_the_bulk's": 0.95, "quanta_with_the_chemical_potential_shifted_by_eV": {"-0.2": 1.53, "-0.1": 1.37, "+0.1": 1.34, "+0.2": 1.47}, "conductivity_over_the_bulk's_if_all_states_had_one_lifetime": 0.418}}, "density_of_states_at_the_chemical_potential_per_eV_and_atom_of_the_conductor": 1.19, "the_bulk's_density_of_states": 0.31, "work_function_eV": 4.14, "excess_energy_eV_per_atom": 1.583, "excess_energy_per_nominal_surface_J_m2": 1.76, "moments_in_the_atoms'_spheres_muB": "none"}, "RPBE": {"lengths_scaled_by": 1.0134, "ballistic_conductance_along": {"[11-1]": {"in_quanta_of_2e2_over_h_per_nm_of_width": 3.01, "per_area_of_the_cross_section_per_fOhm_m2": 0.981, "the_bulk's_per_fOhm_m2": 0.474, "over_the_bulk's": 2.07, "quanta_with_the_chemical_potential_shifted_by_eV": {"-0.2": 3.1, "-0.1": 3.04, "+0.1": 3.29, "+0.2": 1.93}, "conductivity_over_the_bulk's_if_all_states_had_one_lifetime": 1.77}, "[1-10]": {"in_quanta_of_2e2_over_h_per_nm_of_width": 1.25, "per_area_of_the_cross_section_per_fOhm_m2": 0.407, "the_bulk's_per_fOhm_m2": 0.454, "over_the_bulk's": 0.896, "quanta_with_the_chemical_potential_shifted_by_eV": {"-0.2": 1.51, "-0.1": 1.25, "+0.1": 1.33, "+0.2": 1.3}, "conductivity_over_the_bulk's_if_all_states_had_one_lifetime": 0.413}}, "density_of_states_at_the_chemical_potential_per_eV_and_atom_of_the_conductor": 1.02, "the_bulk's_density_of_states": 0.316, "work_function_eV": 3.98, "excess_energy_eV_per_atom": 1.358, "excess_energy_per_nominal_surface_J_m2": 1.46, "moments_in_the_atoms'_spheres_muB": "none"}, "PBEsol+SOC": {"lengths_scaled_by": 0.999, "ballistic_conductance_along": {"[11-1]": {"in_quanta_of_2e2_over_h_per_nm_of_width": 3.32, "per_area_of_the_cross_section_per_fOhm_m2": 1.1, "the_bulk's_per_fOhm_m2": 0.48, "over_the_bulk's": 2.29, "quanta_with_the_chemical_potential_shifted_by_eV": {"-0.2": 2.56, "-0.1": 2.96, "+0.1": 3.23, "+0.2": 2.1}, "conductivity_over_the_bulk's_if_all_states_had_one_lifetime": 1.73}, "[1-10]": {"in_quanta_of_2e2_over_h_per_nm_of_width": 1.36, "per_area_of_the_cross_section_per_fOhm_m2": 0.45, "the_bulk's_per_fOhm_m2": 0.456, "over_the_bulk's": 0.987, "quanta_with_the_chemical_potential_shifted_by_eV": {"-0.2": 1.59, "-0.1": 1.39, "+0.1": 1.37, "+0.2": 1.19}, "conductivity_over_the_bulk's_if_all_states_had_one_lifetime": 0.371}}, "density_of_states_at_the_chemical_potential_per_eV_and_atom_of_the_conductor": 1.28, "the_bulk's_density_of_states": 0.309}}, "agreement_on_the_conductance_per_area": {"[11-1]": {"range_across_methods_as_percent_of_their_mean": 18, "it_is": "above the bulk's in every method"}, "[1-10]": {"range_across_methods_as_percent_of_their_mean": 30, "it_is": "above the bulk's in some methods, and below it in others"}}, "inside_the_film": {"about": "In r²SCAN. The shares of the conductance along [11-1] weigh each state by its projections on the atoms' spheres, which favour d orbitals.", "layers": 1, "percent_of_the_conductance_by_layer_from_the_top": [["Al3Hf", 100.0]]}, "structure_in_r²SCAN": {"repeat_A": [[5.2206, 0.0, 0.0], [0.0, 5.5422, 0.0]], "currents'_directions": {"[11-1]": [1.0, 0.0, 0.0], "[1-10]": [0.0, 1.0, 0.0]}, "atoms_A": [["Al", 2.636, 4.221, 7.528], ["Al", 2.636, 1.345, 7.528], ["Al", 0.026, 2.783, 7.599], ["Hf", 0.026, 0.012, 7.117]], "their_moments_muB": [0.01, 0.01, 0.01, 0.18]}, "notes_on_the_results": {"doubts": ["The density hadn't fully settled in the relaxation's last step, so the structure and the moments that are listed with it are less sure.", "It has moments in r²SCAN, unlike the bulk in these runs. r²SCAN tends to overestimate a metal's moments, so they may be too large or spurious.", "The methods differ by over half on the largest moment, which is part of their spread.", "PBEsol's state has some spin, which PBEsol+SOC leaves out, so their difference needn't have the size, or even the sign, of spin–orbit coupling's own effect."]}, "run_times": ["r²SCAN relaxation of a bulk crystal, in VASP, 2 runs (4 atoms): 52 to 136 s each on 16 vCPUs (AMD EPYC).", "r²SCAN bands of a bulk crystal, in VASP (4 atoms): 878 s on 32 vCPUs (AMD EPYC).", "PBEsol relaxation of a bulk crystal, in VASP, 2 runs (4 atoms): 27 to 42 s each on 16 vCPUs (AMD EPYC, Intel Xeon).", "PBEsol bands of a bulk crystal, in VASP (4 atoms): 510 s on 32 vCPUs (AMD EPYC).", "RPBE relaxation of a bulk crystal, in VASP, 2 runs (4 atoms): 23 to 39 s each on 16 vCPUs (AMD EPYC, Intel Xeon).", "RPBE bands of a bulk crystal, in VASP (4 atoms): 536 s on 32 vCPUs (AMD EPYC).", "PBEsol bands with spin–orbit coupling of a bulk crystal, in VASP (4 atoms): 1,892 s on 32 vCPUs (AMD EPYC).", "PBEsol relaxation of a film, in VASP, 2 runs (4 atoms): 24 to 116 s each on 16 vCPUs (AMD EPYC).", "r²SCAN relaxation of a film, in VASP, 2 runs (4 atoms): 320 to 428 s each on 16 vCPUs (AMD EPYC, Intel Xeon).", "r²SCAN single point of a film, in VASP, 2 runs (4 atoms): 257 to 406 s each on 16 vCPUs (AMD EPYC, Intel Xeon).", "r²SCAN bands of a film, in VASP (4 atoms): 3,772 s on 16 vCPUs (AMD EPYC).", "r²SCAN single point of a bulk crystal, in VASP (4 atoms): 1,009 s on 16 vCPUs (AMD EPYC).", "PBEsol bands of a film, in VASP (4 atoms): 1,294 s on 16 vCPUs (Intel Xeon).", "PBEsol single point of a film, in VASP (4 atoms): 154 s on 16 vCPUs (AMD EPYC).", "PBEsol single point of a bulk crystal, in VASP (4 atoms): 222 s on 16 vCPUs (AMD EPYC).", "RPBE bands of a film, in VASP (4 atoms): 1,138 s on 16 vCPUs (AMD EPYC).", "RPBE single point of a film, in VASP (4 atoms): 126 s on 16 vCPUs (AMD EPYC).", "RPBE single point of a bulk crystal, in VASP (4 atoms): 391 s on 16 vCPUs (Intel Xeon).", "PBEsol bands with spin–orbit coupling of a film, in VASP (4 atoms): 3,472 s on 16 vCPUs (AMD EPYC)."]}